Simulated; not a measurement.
{"formula": "Hf3Mn2Ni", "space_group": "P4/mmm", "property": "orbital make-up of the electronic states", "method": {"name": "r²SCAN, with Löwdin's projections of the states", "program": "our DFT code", "known_error": "In our tests on 61 crystals, our DFT code and VASP agreed within 0.05 eV on a centre and 1 point on a share nine times in ten, but another choice of orbitals often changes a share by 10 to 60% of itself, and typically moves a centre by 0.1 eV, or by 0.3 for an early metal's d and 0.7 for a metal's p."}, "notes": ["Our DFT code projects the states on free atoms' orbitals, made orthogonal by Löwdin's method, and our own script averages over energy, so counts and shares are approximate.", "A shell's centre is the mean energy of the middle 80% of its filled states, over all its element's atoms, and its marks are the means around their 10% and 90% points. Its count includes its share of the bonds, so a formally empty shell has one too.", "Energies are from the Fermi level, and states are counted down to −12 eV, or −17 for Hf 5d. A shell may have gaps between its marks, so its centre is a mean and needn't be a level. Weight in a distant band can pull a mark far out, and the centre too.", "Densities of states are of both spins, and are converged to about 5%, except beside narrow peaks and in dips. Those at the Fermi level are averaged over about 0.1 eV, so beside a steep edge they take in its tail.", "The rest of the states lies in shells that aren't named, such as most elements' outer s, or in no orbital, as between the atoms. Most metals' empty p shells aren't projected on, so their neighbours' counts and shares take in part of that weight.", "These states are calculated without spin–orbit coupling, which would split Hf 5d."], "caution": "The crystal's structure or ground state is in some doubt; see the notes after the results.", "structure": {"cell": {"a": 3.163, "c": 9.352}, "sites": [["Hf", "1a", 0, 0, 0], ["Hf", "2g", 0, 0, 0.328], ["Mn", "2h", 0.5, 0.5, 0.1734], ["Ni", "1d", 0.5, 0.5, 0.5]], "relaxed_in": "r²SCAN", "starting_structure": "a calculated one from the Alexandria database"}, "values": {"filled_shells": {"Hf 5d": {"electrons_per_atom": 3.2, "centre_eV": -2.16, "lower_mark_eV": -4.0, "upper_mark_eV": -0.7}, "Mn 3d": {"electrons_per_atom": 6.0, "centre_eV": -1.1, "lower_mark_eV": -2.6, "upper_mark_eV": -0.3}, "Ni 3d": {"electrons_per_atom": 8.8, "centre_eV": -2.37, "lower_mark_eV": -3.4, "upper_mark_eV": -1.2}}, "states_at_the_fermi_level_per_eV_per_atom": 0.49, "mean_states_per_eV_per_atom_in_ranges_from_the_fermi_level": {"−1.5 to 0 eV": 1.62, "−0.3 to 0 eV": 0.85, "0 to 0.3 eV": 0.37, "0 to 1.5 eV": 0.49}, "shares_at_the_fermi_level_percent": {"Mn 3d": 56, "Hf 5d": 21, "Ni 3d": 6, "the rest": 17}, "states_at_the_fermi_level_per_eV_per_atom_of_its_element": {"Hf 5d": 0.2, "Mn 3d": 0.83, "Ni 3d": 0.18}}, "ground_state": {"method": "r²SCAN", "program": "our DFT code", "energy_above_hull_meV_per_atom": 112, "magnetic_order": "ferromagnetic", "kind_of_order_is_decided_in_this_method": false}, "notes_on_the_results": {"notes": ["Within 1.5 eV of the Fermi level the density of states, per eV and atom and averaged over about 0.1 eV, is highest (2.04) at −0.90 eV. It stays above half of that from −1.73 to −0.23 eV, which reaches beyond those 1.5 eV. Within 1.5 eV of the Fermi level it is lowest (0.22) at +1.35 eV.", "The remaining notes are on the crystal's structure and ground state.", "The magnetic order is undecided, since the lowest states are too close to rank with confidence. DFT often gives a metal weak moments that the real one lacks, so this one's may not be real."]}, "run_times": {"this_property": ["Our DFT code, r²SCAN single point with density of states, 3 runs (6 atoms, 3,087-point k-mesh for the density of states, spin-polarised): from 33 s (484 k-points) to 63 s (1,734 k-points) on 16 vCPUs (AMD EPYC), summing to 2.3 min."]}}